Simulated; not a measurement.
{"formula": "Ti4Ta5Nb4", "space_group": "C2/m", "property": "electric field gradients and quadrupole couplings", "method": {"name": "r²SCAN", "program": "dft", "known_error": "In our tests on 74 crystals, none a known magnet or with a U, 83 quadrupole couplings lay typically 10% from the measured ones, but small ones can be far off, and in four salts with nearly degenerate d orbitals Fe's Mössbauer splittings were mostly 1.6 to 3 times too large."}, "notes": ["The gradients are for atoms at rest. Vzz is the tensor's principal value of largest size. A coupling is the size of eQVzz/h, for the isotope's tabulated quadrupole moment Q (Stone, IAEA, INDC(NDS)-0833, 2021). A site's number counts its element's sites in the structure's order.", "Spin–orbit coupling is left out, which can move the gradients at and beside Ta. In our tests it moved some heavy elements' by next to nothing, and Bi's in Bi₂Se₃ by over half.", "The gradients are those of the magnetic state, whose order, uneven filling of the orbitals or slight distortion can give a site a gradient or an asymmetry that the structure's symmetry forbids. Where it makes a site's atoms differ, the largest is given. An NQR line leaves out the hyperfine field of that order, which would split it.", "The remaining notes are on the crystal's structure and ground state.", "r²SCAN can give a metal moments that are too large, or that the real one lacks, and can choose the wrong order."], "caution": "Some of these results are doubtful; see the notes after them.", "structure": {"cell": {"a": 13.551, "b": 4.665, "c": 8.499, "beta": 120.6}, "sites": [["Ti", "4i", 0.0815, 0, 0.6999], ["Ti", "4i", 0.3802, 0, 0.4585], ["Ta", "2a", 0, 0, 0], ["Ta", "4i", 0.3076, 0, 0.7615], ["Ta", "4i", 0.4612, 0, 0.1507], ["Nb", "4i", 0.1499, 0, 0.3885], ["Nb", "4i", 0.2327, 0, 0.079]], "relaxed_in": "r²SCAN", "starting_structure": "a calculated one from the Alexandria database"}, "values": {"sites": {"Ti1": {"Vzz_1e21_V_per_m2": -0.85, "asymmetry": 0.24, "isotope": "49Ti", "quadrupole_coupling_size_MHz": 5.09, "highest_NQR_line_MHz": 1.09}, "Ti2": {"Vzz_1e21_V_per_m2": -0.63, "asymmetry": 0.22, "isotope": "49Ti", "quadrupole_coupling_size_MHz": 3.76, "highest_NQR_line_MHz": 0.802}, "Ta1": {"Vzz_1e21_V_per_m2": 4.9, "asymmetry": 0.16, "isotope": "181Ta", "quadrupole_coupling_size_MHz": 375, "highest_NQR_line_MHz": 80.2}, "Ta2": {"Vzz_1e21_V_per_m2": null}, "Ta3": {"Vzz_1e21_V_per_m2": -1.93, "asymmetry": 0.61, "isotope": "181Ta", "quadrupole_coupling_size_MHz": 148, "highest_NQR_line_MHz": 30.4}, "Nb1": {"Vzz_1e21_V_per_m2": 1.77, "asymmetry": 0.35, "Vzz_axis": "at 88° to its shortest bond (to Ta)", "isotope": "93Nb", "quadrupole_coupling_size_MHz": 13.7, "highest_NQR_line_MHz": 2.26}, "Nb2": {"Vzz_1e21_V_per_m2": 3.57, "asymmetry": 0.04, "Vzz_axis": "towards a neighbouring Ti", "isotope": "93Nb", "quadrupole_coupling_size_MHz": 27.6, "highest_NQR_line_MHz": 4.6}}}, "ground_state": {"method": "r²SCAN", "program": "dft", "energy_above_hull_meV_per_atom": 50, "magnetic_order": "antiferromagnetic", "kind_of_order_is_decided_in_this_method": false}, "notes_on_the_results": {"notes": ["In 10²¹ V/m², Vzz comes out as +0.84 (asymmetry 0.65) at Ta2. That isn't given as a value, since it changes much with the k-points.", "At Nb1, a coarser mesh of k-points changes the gradient by 8%.", "At Nb2, a coarser mesh of k-points changes the gradient by 5%.", "By Löwdin's projections, Nb1's d orbitals hold 4.53 electrons, and dxy + dx²−y² − (dxz + dyz)/2 − dz² is +0.03, with z along the axis of Vzz; Nb2's d orbitals hold 4.50 electrons, and dxy + dx²−y² − (dxz + dyz)/2 − dz² is −0.02, with z along the axis of Vzz. These counts move charge from anions to cations, so they compare only between sites with like neighbours, and to about 0.03 electron. A positive imbalance makes Vzz more positive, but uneven p orbitals, which aren't counted, often outweigh it.", "At Ti1, Ti2, Ta1 and Ta3, a coarser mesh of k-points may change the gradient by up to a quarter, or by 0.04 × 10²¹ V/m² where it is small.", "The remaining notes are on the crystal's structure and ground state.", "The magnetic order is undecided, since the lowest states are too close to rank with confidence."]}, "run_times": {"this_property": ["r²SCAN single point with electric field gradients, 2 runs (26 atoms, spin-polarised): 83 s (120 k-points) and 2.6 min (240 k-points) on 16 vCPUs (AMD EPYC).", "r²SCAN single point (26 atoms, 288 k-points, spin-polarised): 3.5 min on 16 vCPUs (AMD EPYC).", "Together these used 2.0 vCPU-hours."]}}